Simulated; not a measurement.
{"formula": "NaZnZr2F11", "space_group": "C2/m", "property": "Seebeck coefficient against doping and temperature", "of": {"carriers": "holes"}, "method": {"name": "Boltzmann equation at a constant relaxation time, on HSE06's bands with spin–orbit coupling, as our own script fitted them to its levels and r²SCAN's", "program": "The DFT code and BoltzTraP2 26.3.1", "known_error": "In our only tests with gaps over 1 eV in r²SCAN, on three oxides and TiCoSb, whose gaps reach 2.2 eV, it fell short of all 14 measured coefficients, typically by a third."}, "notes": ["BoltzTraP2 interpolated the bands from 245 k-points that symmetry leaves distinct, and misses further points near the edges by about 1 meV.", "Each mass is that of one parabolic band with as many holes and the same conductivity or Seebeck coefficient.", "While one sign of carrier conducts, the coefficient depends on how the relaxation time changes with energy, and not on its length. The second set of values has scattering in proportion to the density of states, which in doped crystals missed measurements by more, nearly always falling short, and sometimes had the wrong sign.", "Doping only moves the Fermi level in the static crystal's bands, which is crude at 10²¹ per cm³. Phonon drag and polarons are left out, and whether the crystal can be so doped or so heated isn't calculated.", "The remaining notes are on the crystal's structure and ground state.", "The gap of a halide in r²SCAN is typically 25 to 35% too narrow, by our tests."], "caution": "Some of these results are doubtful; see the notes after them.", "values": {"net_doping_per_cm3": [1e+18, 1e+19, 1e+20, 1e+21], "seebeck_coefficient_microvolt_per_K": {"300 K": [716, 518, 320, 124], "600 K": [770, 571, 373, 174], "900 K": [803, 604, 406, 208]}, "seebeck_coefficient_with_scattering_by_density_of_states_microvolt_per_K": {"300 K": [697, 499, 302, 118], "600 K": [754, 556, 358, 158], "900 K": [785, 586, 388, 188]}, "seebeck_coefficient_by_axis_microvolt_per_K": {"best conducting": {"300 K": [720, 522, 323, 127], "600 K": [767, 568, 370, 169], "900 K": [796, 597, 399, 199]}, "second": {"300 K": [663, 464, 265, 69], "600 K": [807, 609, 414, 246], "900 K": [875, 677, 480, 289]}, "third": {"300 K": [780, 583, 396, 296], "600 K": [932, 736, 538, 334], "900 K": [940, 742, 544, 340]}}, "conductivity_over_relaxation_time_1e18_per_ohm_m_s": {"300 K": [0.01, 0.1, 1.0, 8.9], "600 K": [0.0072, 0.072, 0.71, 6.3], "900 K": [0.0051, 0.051, 0.51, 4.6]}, "conductivity_over_relaxation_time_by_axis_1e18_per_ohm_m_s": {"best conducting": {"300 K": [0.029, 0.29, 2.9, 25], "600 K": [0.02, 0.2, 2.0, 18], "900 K": [0.014, 0.14, 1.4, 13]}, "second": {"300 K": [0.0022, 0.022, 0.21, 1.2], "600 K": [0.0013, 0.013, 0.13, 1.2], "900 K": [0.0013, 0.013, 0.13, 1.3]}, "third": {"300 K": [2.2e-05, 0.00022, 0.0021, 0.02], "600 K": [4.9e-05, 0.00049, 0.005, 0.058], "900 K": [7.1e-05, 0.00071, 0.0072, 0.077]}}, "fermi_level_below_the_valence_band_top_eV": {"300 K": [-0.16, -0.11, -0.04, 0.03], "600 K": [-0.38, -0.26, -0.14, -0.01], "900 K": [-0.61, -0.43, -0.25, -0.06]}, "conductivity_mass_in_electron_masses": {"300 K": [2.7, 2.7, 2.7, 3.2], "600 K": [3.9, 3.9, 4.0, 4.5], "900 K": [5.5, 5.5, 5.6, 6.1]}, "seebeck_mass_in_electron_masses": {"300 K": [5.6, 5.6, 5.5, 4.7], "600 K": [4.2, 4.2, 4.2, 3.8], "900 K": [3.7, 3.7, 3.6, 3.4]}, "highest_power_factor_over_relaxation_time_1e10_W_per_m_K2_s": {"300 K": 16, "600 K": 19, "900 K": 20}, "doping_at_that_power_factor_per_cm3": {"300 K": 5e+20, "600 K": 8e+20, "900 K": 1e+21}, "seebeck_coefficient_at_that_power_factor_microvolt_per_K": {"300 K": 182, "600 K": 194, "900 K": 208}, "gap_of_these_bands_eV": 8.21}, "structure": {"cell": {"a": 9.111, "b": 6.712, "c": 7.77, "beta": 116.36}, "sites": [["Na", "2a", 0, 0, 0], ["Zn", "2c", 0, 0, 0.5], ["Zr", "4i", 0.4935, 0, 0.764], ["F", "2d", 0, 0.5, 0.5], ["F", "4g", 0, 0.3277, 0], ["F", "4i", 0.2456, 0, 0.6506], ["F", "4i", 0.2673, 0, 0.1068], ["F", "8j", 0.0171, 0.2043, 0.3133]], "relaxed_in": "r²SCAN", "starting_structure": "a measured one from the Crystallography Open Database"}, "ground_state": {"method": "r²SCAN", "program": "dft", "energy_above_hull_meV_per_atom": 4, "magnetic_order": "none"}, "notes_on_the_results": {"notes": ["The bands are r²SCAN's, corrected by a fit to HSE06's own levels at 50 k-points. Near the edges the fit misses a point that is left out of it by about 7 meV, on average.", "The bands have a gap of 8.21 eV, against a gap of 6.41 eV in r²SCAN with spin–orbit coupling.", "Within 0.3 eV of their top, the valence bands have maxima at the zone-boundary point k = (1, 0, −0.5) (one valley) and at the zone-boundary point k = (0.5, 0.5, 0) (2 valleys, 0.15 eV lower). Here k is in the reciprocal axes of the conventional cell. Valleys with a barrier of under 15 meV between them count as one.", "The values without an axis are for grains of all orientations side by side. In so low a symmetry the axes are the conductivity's principal ones, which are found anew at each doping and temperature. It can conduct under 5% as well along the second and along the third as it does at best, so the coefficient there is of little use.", "The highest power factor is sought among the dopings of 10¹⁷ to 10²¹ per cm³ that give the coefficient the carriers' own sign, and leave the Fermi level within 0.5 eV of the gap. At 900 K it is still rising at one of those limits."]}, "run_times": {"this_property": ["r²SCAN+SOC single point with band energies, 4 runs (15 atoms, 48 k-points): from 11 s (bands at 8 k-points) to 35 s (bands at 113 k-points) on 16 vCPUs (AMD EPYC), summing to 96 s.", "Gaussian-process model of a hybrid's correction to the bands, 4 runs: 2 to 4 s each on 4 vCPUs (Intel Xeon), summing to 11 s.", "HSE06+SOC single point with band energies, 3 runs (15 atoms, 18 k-points, light settings): from 68 s (bands at 12 k-points) to 99 s (bands at 18 k-points) on 16 vCPUs (AMD EPYC), summing to 4.0 min.", "BoltzTraP2, band interpolation and Boltzmann transport (15 atoms, 20 bands, 245 irreducible k-points): 9 s on 4 vCPUs (Intel Xeon).", "BoltzTraP2, band interpolation and search for valleys (15 atoms, 20 bands, 245 irreducible k-points): 3 s on 4 vCPUs (Intel Xeon).", "Together these used 91 vCPU-minutes."]}}